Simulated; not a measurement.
{"property": "capture of carriers at a defect's level", "host": "rutile GeO₂", "formula": "GeO2", "space_group": "P4_2/mnm", "defect": "Fe on a site of Ge", "symbol": "Fe_Ge", "level": "(0/-1)", "method": "Every value is calculated by DFT, and not measured, in our plane-wave PAW DFT code. Each is under its method's name: the screened hybrid HSE06; DD-r²SCAN, which is r²SCAN with a share of 1/ε∞ = 0.249 of unscreened exact exchange; the middle-range hybrid HISS; or plain r²SCAN, whose gap is too narrow. The cell has 144 sites, on r²SCAN's lattice, with one mean-value k-point and smooth cutoffs centred on 510 eV (HSE06 and HISS) and 540 eV (DD-r²SCAN and r²SCAN). Each charge's start came from a search of many sites, shapes and spins in r²SCAN and HSE06. HSE06 relaxed those starts. To find two states that a downhill path joins, one charge's structure is then given the other charge and relaxed. Each method relaxed both states at those spins, and followed each along the line through the minima, with closed shells kept unpolarised. Lower electronic states were searched for at both minima's structures, and not at the other points. The points take a looser SCF tolerance than the default, which moved a test's energy by under 0.2 meV. Where the carrier leaves its orbital on the defect, the difference of the two curves is extended as a straight line. Levels have Kumagai and Oba's correction (Phys. Rev. B 89, 195205), and count from that method's own band edges. The ions beyond the cell are added, as a second vibration that a point charge displaces, to the relaxation energies, Huang–Rhys factors, light, barriers and cross-sections. Cross-sections follow Alkauskas, Yan and Van de Walle (Phys. Rev. B 90, 075202), on each method's anharmonic curves. All take HSE06's electron–phonon coupling with the bands within 26 meV of the edge, uncorrected for the cell's charge, and a point charge's Sommerfeld factor at HSE06's harmonic mean mass. That analysis is by our own code. There is no spin–orbit coupling, dispersion term, vibrational entropy or narrowing of the gap by vibrations.", "lab_check": {"result": "This kind missed most of the marks that were set before it was compared with measurements. Only its levels passed. The figures are HSE06's, mostly for Si, Ge and GaN, and no gate oxide or silicon nitride was checked.", "levels": "Passed in HSE06 and DD-r²SCAN, and missed in the other two. 55 of 57 were found, and missed by 0.13 eV on average (10% of the gap), and by up to 0.67. DD-r²SCAN's missed by 0.13, HISS's by 0.18 and r²SCAN's by 0.28. Differences within a host missed by 0.14 eV, which is 90% of their mean size, though those over 0.2 eV had the right sign in 93% of pairs. The only three in oxides (Ga₂O₃ and ZnO) were all about 0.4 eV too shallow (34 to 71% of their depth). HSE06's gaps of GaN and AlN are 8% too narrow, and the other hybrids' 5 to 16% too wide. Oxides' gaps may be further off.", "relaxation_energies": "Missed. 20 were too large by 0.17 eV on average (53% of the measured mean), as an offset and not a factor, and the other hybrids' were larger still. In GaN about 0.07 eV of that comes from how the measured ones are defined. Changes within a host were good to 28%, and those over 0.1 eV had the right sign in 96% of pairs. Ten phonon energies were 37% too low, largely as they leave out the ions beyond the cell.", "light": "Missed. All 16 energies were too low, by 0.45 eV on average (17%; DD-r²SCAN's missed by 12% and HISS's by 11%) and by up to 1.3 in ZnO, though changes over 0.2 eV within a host all had the right sign. Ten widths in GaN were within 11% on average, but their order was unreliable.", "cross_sections": "Missed badly. 30 of 44 got a value. The 16 that release under three times their relaxation energy were off by a median factor of 10, and by up to 10⁵. The other 14 were off by a median factor of about 6,000, and by up to 10¹⁰ or more, nearly all too low, as were all 7 at attractive centres.", "barriers": "Missed. The cross-sections' own had a value for only 11, which missed by 0.02 eV on average, or as much as their size. Of the 16 classical barriers on the curves, 8 were under 0.1 eV, and the rest were 0.12 to 2.3 eV. So a high barrier or a small cross-section here doesn't show that the real capture is slow."}, "known_error": "A random sample, of 69 levels of 25 defects, was repeated in HSE06 in a cell about twice as large, at one k-point. In gaps over 2 eV the levels moved by 0.3% of the gap on average, the relaxation energies by 1.5% of their mean and the barriers by 5% of theirs. In narrower gaps those were 1.3%, 7% and 27%, the last mostly in a few cases. Cross-sections typically moved under twofold, but at worst by over 10⁵ (in Ge). By the later, fuller set of those repeats, about one in nine distances between the minima, and one in seven Huang–Rhys factors, moved by 10% or more. Searching 26 crossings in all coordinates changed their barriers by about 20% of their mean, and lowered 5 by over 0.1 eV. In a small cell, VASP's HSE06 repeated 172 sums of the two relaxation energies to 0.3% of their mean in the wider gaps, and to 0.5% in the narrower. In one more it ended in another electronic state, and was 55% higher. A barrier that rests on an extended curve is rough. Searching 47 defects again, with three times the random moves, found a state that was over 0.1 eV lower at 5 of their 154 stable charges (3%), all in oxides.", "definitions": "Q is the mass-weighted distance along the straight line from the higher charge's minimum (x = 0) to the lower's (x = 1). A charge's relaxation energy is its energy at the other's structure above its own minimum. Its phonon energy is from the cell's curvature along Q about that minimum, and its Huang–Rhys factor counts the phonons in its relaxation. A barrier on the curves is the least classical energy at which the two states meet, with the carrier at its band's edge. Tunnelling or a crossing off the line can make a real activation energy far lower, and a repulsive centre's field adds to it. Marcus's is (released − λ)²/4λ, for the mean relaxation energy λ, where the two are within twofold. A capture is inverted if it releases more than the final charge's relaxation energy. Light's energies are vertical ones, between the level and that band's edge. They're given where they lie in the gap and both charges keep the carrier on the defect, and don't show that it glows. A width is at half height, for a Gaussian. It takes one vibration along the line for all those in the cell, and so is narrower than they would give wherever soft and stiff ones both take part. A cross-section is for direct capture by many phonons alone, into one final structure, and is the coefficient over √(3kT/m), with the density-of-states mass. It leaves out capture through excited or hydrogen-like states, other vibrations, Auger capture and light, so a real one can be far larger. The carrier is taken to be in its band, though many oxides trap holes by themselves. A host's atom between the sites, with an empty site beside it, has sometimes just swung aside by about 1 Å, with its bonds whole. A small v is a vacancy.", "notes_with_values_in_HSE06_unless_they_name_another_method": ["Some of these results are doubtful; see the notes after them."], "band_gap_eV": {"HSE06": 3.77, "DD-r²SCAN": 5.0, "HISS": 5.04, "r²SCAN": 2.5}, "level_above_valence_band_eV": {"HSE06": 1.02, "DD-r²SCAN": 1.22, "HISS": 1.17, "r²SCAN": 0.83}, "distance_between_the_minima_u½Å": {"HSE06": 1.24, "DD-r²SCAN": 1.23, "HISS": 1.3, "r²SCAN": 1.18}, "longest_move_of_an_atom_Å": {"HSE06": 0.1, "DD-r²SCAN": 0.1, "HISS": 0.11, "r²SCAN": 0.1}, "part_of_each_relaxation_energy_from_ions_beyond_the_cell_eV": 0.32, "states": [{"charge": 0, "net_spin_μB": 4, "structure_in_HSE06": "One Fe lies on a 6-fold site of Ge, with 6 O at 1.86 to 1.99 Å.", "relaxation_energy_eV": {"HSE06": 0.95, "DD-r²SCAN": 0.93, "HISS": 1.03, "r²SCAN": 0.87}, "phonon_energy_meV": {"HSE06": 61, "DD-r²SCAN": 60, "HISS": 62, "r²SCAN": 60}, "Huang_Rhys_factor": {"HSE06": 14.0, "DD-r²SCAN": 14.0, "HISS": 15.0, "r²SCAN": 13.0}}, {"charge": -1, "net_spin_μB": 5, "structure_in_HSE06": "One Fe lies on a 6-fold site of Ge, with 6 O at 1.96 to 1.99 Å.", "relaxation_energy_eV": {"HSE06": 1.13, "DD-r²SCAN": 1.13, "HISS": 1.24, "r²SCAN": 1.02}, "phonon_energy_meV": {"HSE06": 65, "DD-r²SCAN": 65, "HISS": 66, "r²SCAN": 64}, "Huang_Rhys_factor": {"HSE06": 16.0, "DD-r²SCAN": 16.0, "HISS": 17.0, "r²SCAN": 15.0}}], "electron_capture": {"reaction": "Fe_Ge(0) + e⁻ → Fe_Ge(-1)", "centre": "neutral", "energy_released_eV": {"HSE06": 2.75, "DD-r²SCAN": 3.78, "HISS": 3.87, "r²SCAN": 1.67}, "barrier_on_the_curves_eV": {"r²SCAN": 0.09}, "Marcus's_barrier_eV": {"HSE06": 0.7, "DD-r²SCAN": 1.84, "HISS": 1.64, "r²SCAN": 0.14}, "emitted_light_eV": {"HSE06": 1.62, "DD-r²SCAN": 2.65, "HISS": 2.63, "r²SCAN": 0.65}, "its_width_at_0_K_eV": {"HSE06": 0.71, "DD-r²SCAN": 0.71, "HISS": 0.74}, "absorbed_light_that_frees_the_carrier_eV": {"HSE06": 3.71, "DD-r²SCAN": 4.71, "HISS": 4.9}, "doubts_on_the_cross_section": "The coupling along the line is very weak, as it is where symmetry forbids it, so other vibrations, or a band just past the edge, may carry the capture.", "direct_multiphonon_cross_section_at_300_K_cm²": {"HSE06": "under 1e-24", "DD-r²SCAN": "under 1e-24", "HISS": "under 1e-24", "r²SCAN": 8.8e-22}, "in_HSE06": {"coupling_eV_per_u½Å": 0.0001, "coupling_taken_at": "Fe_Ge(-1)", "Sommerfeld_factor_at_300_K": 1.0}}, "hole_capture": {"reaction": "Fe_Ge(-1) + h⁺ → Fe_Ge(0)", "centre": "attractive", "energy_released_eV": {"HSE06": 1.02, "DD-r²SCAN": 1.22, "HISS": 1.17, "r²SCAN": 0.83}, "barrier_rests_on_an_extended_curve_in": "HSE06 and DD-r²SCAN", "barrier_on_the_curves_eV": {"HSE06": 0.0, "DD-r²SCAN": 0.03, "HISS": 0.01, "r²SCAN": 0.0}, "Marcus's_barrier_eV": {"HSE06": 0.0, "DD-r²SCAN": 0.01, "HISS": 0.0, "r²SCAN": 0.0}, "emitted_light_eV": {"HSE06": 0.07, "DD-r²SCAN": 0.29, "HISS": 0.14}, "absorbed_light_that_frees_the_carrier_eV": {"HSE06": 2.15, "DD-r²SCAN": 2.35, "HISS": 2.41, "r²SCAN": 1.85}, "doubts_on_the_cross_section": "The coupling along the line is very weak, as it is where symmetry forbids it, so other vibrations, or a band just past the edge, may carry the capture. An attractive centre often captures much faster through its hydrogen-like states.", "direct_multiphonon_cross_section_at_300_K_cm²": {"HSE06": 3.7e-21, "DD-r²SCAN": 2.3e-21, "HISS": 3.6e-21, "r²SCAN": 3.4e-21}, "its_range_among_the_hybrids_in_decades": 0.2, "in_HSE06": {"coupling_eV_per_u½Å": 0.0, "coupling_taken_at": "Fe_Ge(0)", "Sommerfeld_factor_at_300_K": 14.0, "coefficient_at_300_K_cm³_per_s": 3.8e-14, "cross_section_cm²": {"150 K": 7.6e-21, "450 K": 2.3e-21}, "its_activation_energy_near_300_K_eV": -0.03}}, "agreement_between_methods": {"the_level_lies": {"in the gap's lower half": "HSE06, DD-r²SCAN, HISS and r²SCAN"}, "the_lower_barrier_on_the_curves_is": {"the hole's": "HSE06, DD-r²SCAN, HISS and r²SCAN"}, "the_electron's_capture_is": {"inverted": "HSE06, DD-r²SCAN, HISS and r²SCAN"}, "the_hole's_capture_is": {"inverted": "HSE06, DD-r²SCAN and HISS", "not inverted": "r²SCAN"}, "range_of_λ_among_the_hybrids_as_percent_of_its_mean": 10}, "atoms_in_HSE06": {"orbital_that_takes_the_carrier": "By Löwdin's projections at x = 0.5 and one k-point, which can make like atoms differ, it has 30% on Fe1 (mostly d), 14% on O1 (mostly p), 14% on O2 (mostly p), 14% on O4 (mostly p) and 14% on O3 (mostly p), and 1% on the half of the atoms that is furthest from the defect.", "bonds_and_near_distances_that_change_most_Å_from_0_to_-1": ["O1–Fe1 1.864 → 1.964", "O2–Fe1 1.864 → 1.964", "O4–Fe1 1.864 → 1.964", "O3–Fe1 1.864 → 1.964", "Ge1–O1 1.933 → 1.852", "Ge2–O3 1.933 → 1.852"], "columns": "atom | place at x = 0, in Å from the defect's middle | move to x = 1, in Å | moments at x = 0 and 1, in μB | Bader charges likewise", "nearest_atoms": ["Fe1 | 0.00 0.00 0.00 | 0.00 0.00 0.00 | 3.52 4.23 | 2.08 2.01", "O1 | -0.85 0.85 1.43 | -0.03 0.03 0.09 | 0.04 0.11 | -1.20 -1.32", "O2 | 0.85 -0.85 -1.43 | 0.03 -0.03 -0.09 | 0.04 0.11 | -1.20 -1.32", "O3 | -0.85 0.85 -1.43 | -0.03 0.03 -0.09 | 0.04 0.11 | -1.20 -1.32", "O4 | 0.85 -0.85 1.43 | 0.03 -0.03 0.09 | 0.04 0.11 | -1.20 -1.32", "O5 | 1.41 1.41 0.00 | 0.00 0.00 0.00 | 0.11 0.09 | -1.29 -1.31", "O6 | -1.41 -1.41 0.00 | 0.00 0.00 0.00 | 0.11 0.09 | -1.29 -1.31", "Ge1 | -2.22 2.22 1.43 | 0.03 -0.03 0.02 | 0.00 0.01 | 2.63 2.63", "Ge2 | -2.22 2.22 -1.43 | 0.03 -0.03 -0.01 | 0.00 0.01 | 2.63 2.63"]}, "curves_in_HSE06": {"columns": "x | Q in u½Å | the cell's energy in eV above its own minimum, of Fe_Ge(0) | of Fe_Ge(-1). Brackets mark a point that the curve leaves out, as one charge's electrons are changing their state there or before it, and a dash one that wasn't obtained.", "points": ["-1.78 | -2.22 | 2.622 | (6.054)", "-1.34 | -1.67 | 1.418 | 4.748", "-0.90 | -1.12 | 0.616 | 3.067", "-0.46 | -0.57 | 0.151 | 1.756", "0.00 | 0.00 | 0.000 | 0.810", "0.25 | 0.31 | 0.042 | 0.451", "0.50 | 0.62 | 0.165 | 0.198", "0.75 | 0.93 | 0.363 | 0.049", "1.00 | 1.24 | 0.630 | 0.000", "1.42 | 1.77 | (1.116) | 0.136", "1.89 | 2.35 | – | 0.595", "2.37 | 2.94 | – | 1.395", "2.88 | 3.58 | – | 2.596"]}, "host_crystal": {"primitive_cell_Å": ["0.0000 0.0000 2.8701", "4.4116 0.0000 0.0000", "0.0000 4.4116 0.0000"], "supercell_matrix": [[3, 0, 2], [-3, 2, 0], [-3, 0, 2]], "nearest_image_Å": 12.3, "means_over_directions_in_r²SCAN": {"optical_permittivity": 4.02, "static_permittivity": 13.1, "mean_longitudinal_optical_phonon_meV": 91}, "masses_of_one_band_and_valley_in_HSE06": {"electron": {"density_of_states": 0.27, "harmonic_mean": 0.27}, "hole": {"density_of_states": 1.3, "harmonic_mean": 1.3}}}, "notes_on_the_results": {"notes_with_values_in_HSE06_unless_they_name_another_method": ["This Fe_Ge(0) lies 0.23 eV above the lowest that was found at that charge, which has a net spin of 2 μB against this one's 4. The level between the two charges' lowest states is at 1.25 eV from the valence band's edge.", "At its own structure Fe_Ge(0) has a lower electronic state than the one whose values are given: by 0.16 eV in r²SCAN (net spin 2 μB).", "At the other charge's structure Fe_Ge(0) has a lower electronic state than the one whose values are given: by 0.13 eV in r²SCAN (net spin 2 μB).", "One carrier changes the net spin by only 1 μB, so no single capture joins the two charges' lowest states."]}, "run_times": ["HSE06 relaxation and search for lower electronic states in our DFT code, 4 runs (144 atoms): 26 to 36 s each on one H100.", "HSE06 in our DFT code: both charges' relaxations, the points of both curves, and the searches for lower electronic states (144 atoms): 176 s on one H100.", "HSE06 relaxation of the perfect supercell, and band edges in the primitive cell, in our DFT code (144 atoms): 15 s on one H100.", "HSE06 electron–phonon couplings with the band edges in our DFT code (144 atoms): 128 s on one H100.", "DD-r²SCAN in our DFT code: both charges' relaxations, the points of both curves, and the searches for lower electronic states (144 atoms): 277 s on one H100.", "DD-r²SCAN relaxation of the perfect supercell, and band edges in the primitive cell, in our DFT code (144 atoms): 16 s on one H100.", "HISS in our DFT code: both charges' relaxations, the points of both curves, and the searches for lower electronic states (144 atoms): 282 s on one H100.", "HISS relaxation of the perfect supercell, and band edges in the primitive cell, in our DFT code (144 atoms): 26 s on one H100.", "r²SCAN in our DFT code: both charges' relaxations, the points of both curves, and the searches for lower electronic states (144 atoms): 1,109 s on 32 vCPUs (AMD EPYC 9755).", "r²SCAN relaxation of the perfect supercell, and band edges in the primitive cell, in our DFT code (144 atoms): 33 s on 32 vCPUs (Intel Xeon)."]}